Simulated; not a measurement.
{"formula": "Ni2Pt6Sn", "space_group": "C2/m", "property": "plasma frequency and Fermi velocity", "method": {"name": "r²SCAN", "program": "The DFT code and BoltzTraP2 26.3.1", "known_error": "In our tests on 28 metals, its plasma frequencies missed the measured ones by 13% in the median and were mostly too high, most of all in the magnets Fe and FeSn, at 1.7 and 2.6 times the measured."}, "notes": ["BoltzTraP2 interpolated the bands from 13952 irreducible k-points. The sums over the Fermi surface are at 300 K, without spin–orbit coupling. The plasma frequency is Drude's, unscreened. All electrons are taken to have one mean free path λ, which isn't calculated. Correlations that make electrons heavier are left out.", "These are the figures of the magnetic order that is given, and can change much with that order.", "The remaining notes are on the crystal's structure and ground state.", "r²SCAN can give a metal moments that are too large, or that the real one lacks, and can choose the wrong order."], "caution": "The crystal's structure or ground state is in some doubt; see the notes after the results.", "structure": {"cell": {"a": 8.633, "b": 3.941, "c": 8.22, "beta": 106.69}, "sites": [["Ni", "4i", 0.3221, 0, 0.761], ["Pt", "4i", 0.0047, 0, 0.3266], ["Pt", "4i", 0.3356, 0, 0.4488], ["Pt", "4i", 0.336, 0, 0.109], ["Sn", "2a", 0, 0, 0]], "relaxed_in": "r²SCAN", "starting_structure": "a calculated one from the Alexandria database"}, "values": {"plasma_frequency_eV": 2.7, "rms_fermi_velocity_1e5_m_per_s": 2.27, "resistivity_times_mean_free_path_1e-16_ohm_m2": 17.5, "lowest_plasma_frequency_eV": 1.97, "highest_plasma_frequency_eV": 3.14, "resistivity_times_mean_free_path_along_best_axis_1e-16_ohm_m2": 14.4, "resistivity_times_mean_free_path_along_worst_axis_1e-16_ohm_m2": 30.6}, "ground_state": {"method": "r²SCAN", "program": "dft", "energy_above_hull_meV_per_atom": 52, "magnetic_order": "antiferromagnetic", "kind_of_order_is_decided_in_this_method": false}, "notes_on_the_results": {"notes": ["The plasma frequency is 3.14 eV at 5° from a, 2.85 along b and 1.97 at 5° from the normal to the ab plane, with a root mean square of 2.70. On their own k-mesh, these sums have 0.81 states per eV and atom at the Fermi level.", "The resistivity times λ is 30.6 × 10⁻¹⁶ Ω m² at 2° from the normal to the ab plane and 14.4 across that direction, with a harmonic mean of 17.5.", "The remaining notes are on the crystal's structure and ground state.", "The magnetic order is undecided, since the lowest states are too close to rank with confidence."]}, "run_times": {"this_property": ["r²SCAN single point with band energies, 73 runs (18 atoms, 392 k-points, spin-polarised): from 66 s (bands at 82 k-points) to 2.5 min (bands at 324 k-points) on 16 vCPUs (AMD EPYC), summing to 2.4 h.", "BoltzTraP2, band interpolation and Boltzmann transport, 4 runs (18 atoms, 22 bands): from 7 s (82 irreducible k-points) to 17 s (1,733 irreducible k-points) on 4 vCPUs (AMD EPYC), summing to 41 s.", "BoltzTraP2, band interpolation and Boltzmann transport, 2 runs (18 atoms, 22 bands): 69 s (4,730 irreducible k-points) and 12 min (13,952 irreducible k-points) on 32 vCPUs.", "Together these used 46 vCPU-hours."]}}